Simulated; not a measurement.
{"material": "amorphous SiO₂/largely crystalline HfO₂ with an oxide layer of 75% In and 25% Ti", "family": "dipole layers between amorphous silica and largely crystalline hafnia", "design": {"dopant": "In", "codopant": "Ti", "share": 25}, "added_cations_1e14_per_cm2": {"In": 5.44, "Ti": 1.81}, "method": "Learned potentials made this structure. NEP89 quenched the two films, and PET-MAD relaxed them, and then, with every mass set to 25 u, melted the middle of the stack at 5000 K, held it at 3200 K for 4.5 ps, cooled it to 1400 K in 9 ps and then to 100 K, and relaxed it. r²SCAN at 500 eV (PAW, Γ point, dipole correction) then relaxed it for up to 12 steps, towards 0.12 eV/Å. Atoms tagged 0 stayed where the potentials put them, and those tagged 2 moved as one body. The undoped stacks' and crystalline oxides' values were calculated beforehand in the DFT code, with the same PAW files. A threshold shift is the vacuum step of a blank, which is the same stack with a layer of HfO₂, less this stack's.", "check_against_measurements": "This method missed its check: for six elements, differences between mean shifts were 0.32 V off, where 0.25 was allowed and predicting no change gives 0.44. That supports a large change's direction, and not its size. The other quantities are unchecked. No measured shift was compared for In. Measured with Ti alone, in other stacks: about +0.25 V for 1 nm of its oxide (Maeng et al., Applied Physics Letters 96, 082905, 2010).", "limits": "There is no silicon channel, gate metal or fixed charge, and the layer was put at the interface by hand. The potentials have no explicit long-range electrostatics. PET-MAD's energies favour large dipoles more than r²SCAN's do, so it probably exaggerates differences between layers. The slab's free faces can set its gap. The melt's height is fixed by an assumed volume for each oxide, which the added thickness mostly repeats.", "note": "This is one small glass. Its step scatters from glass to glass by 0.6 to 1.2 V, depending on the layer, so only the mean of many is a prediction. A state's shares are as the DFT code divides it among the atoms, and another division would give other shares.", "zero_of_the_shifts": "The blank only adds HfO₂ to HfO₂, which should shift nothing, yet its vacuum step lies 0.26 ± 0.05 V from that of the stack with no layer, for an unknown cause. So the zero of these shifts is unsure by about that much, and those from the blank were mostly more negative than the measured ones. This layer's mean shift is negative from the blank and positive from the stack with no layer, so the calculation doesn't show which way it moves a threshold.", "threshold_shift_of_all_cells_V": {"mean": -0.043, "standard_error": 0.065, "cells": 127, "mean_from_the_stack_with_no_layer": 0.22}, "r2SCAN": {"vacuum_step_hafnia_less_silica_eV": -1.514, "slab_gap_eV": 2.981, "highest_filled_state_shares": {"Si": 0.0, "O": 0.94, "Hf": 0.02, "In": 0.03, "Ti": 0.0}, "lowest_empty_state_shares": {"Si": 0.01, "O": 0.32, "Hf": 0.02, "In": 0.16, "Ti": 0.48}, "threshold_shift_V": -0.087, "largest_force_left_eV_per_angstrom": 0.118, "dopants": {"In": {"effective_coordination_number": 4.38, "oxygen_bond_angstrom": 2.101, "share_of_its_oxygens_on_Si": 0.39, "share_of_its_oxygens_on_Hf": 0.65}, "Ti": {"effective_coordination_number": 4.13, "oxygen_bond_angstrom": 1.857, "share_of_its_oxygens_on_Si": 0.56, "share_of_its_oxygens_on_Hf": 0.44}}, "Si_O_Si_bridges": 41, "oxygens_on_one_Si": 14, "O_O_bonds": 0}, "structure_from_the_learned_potentials": {"cell_angstrom": [10.5, 10.5, 29.0], "elements": "Si Si Si Si O Si O O O O O O O O Si O Si O O O O Si Si O Si O Si Si O Si O Si O O Si O O Si Si O Si O O O Si O Si O O O O O O O O Si O O O Si O O O O O O Si O O O Si O O O O Hf Hf Hf O O Hf O Hf O Hf O O Hf O O Hf Hf O O Hf Hf O O Hf Hf O O O O Hf O O Hf O Hf O O Hf O O O O O O O Hf O O O O Hf Hf O O O O O Hf Hf O O O O O O O O Hf Hf In O In O O O O O O In Ti O Ti In O In O O O O In", "tags": "101101010100101010011001100100000010100100011100110111110010110101011110122222222111122111122121111111221112212121212212111211212211122212122222111111111111111111111", "positions_angstrom": [[5.005, 9.59, 12.096], [0.029, 0.477, 6.309], [2.998, 0.906, 12.982], [2.243, 2.05, 10.17], [0.359, 4.674, 5.67], [0.707, 4.089, 11.559], [9.82, 3.483, 7.692], [7.682, 1.812, 12.098], [0.684, 6.24, 7.88], [6.538, 9.304, 12.54], [0.181, 1.954, 5.658], [3.672, 9.9, 7.961], [0.469, 5.147, 10.362], [10.15, 7.222, 5.681], [4.752, 3.741, 9.615], [7.643, 7.976, 5.759], [10.334, 6.089, 9.232], [6.54, 6.491, 7.557], [8.519, 3.264, 5.389], [4.693, 9.982, 10.527], [10.434, 7.532, 9.9], [5.299, 6.483, 8.569], [2.772, 0.63, 7.36], [2.147, 10.378, 13.969], [7.347, 3.055, 11.149], [7.267, 3.893, 7.611], [9.726, 9.904, 8.83], [10.357, 6.485, 16.304], [4.418, 3.445, 8.06], [9.18, 8.419, 6.186], [9.658, 9.838, 5.51], [4.358, 3.107, 6.49], [4.987, 6.878, 5.478], [2.139, 1.494, 8.588], [8.693, 4.913, 12.942], [1.559, 10.446, 6.518], [4.537, 0.4, 12.954], [0.732, 6.16, 6.25], [6.57, 6.749, 5.969], [5.137, 7.956, 9.175], [3.713, 6.039, 6.141], [9.44, 8.628, 7.805], [3.912, 6.239, 7.745], [5.893, 2.923, 10.425], [3.99, 9.077, 9.369], [4.114, 8.297, 12.472], [8.556, 4.02, 8.566], [9.779, 0.637, 7.754], [3.36, 3.242, 10.288], [9.889, 3.91, 12.533], [2.232, 6.563, 5.748], [0.864, 2.706, 10.706], [5.269, 5.299, 9.69], [0.664, 9.923, 9.583], [8.412, 3.181, 9.92], [10.199, 7.79, 12.958], [7.074, 5.351, 5.318], [8.817, 5.601, 8.889], [8.987, 7.026, 15.575], [9.993, 3.36, 6.081], [7.818, 2.066, 15.916], [1.866, 4.598, 12.536], [3.708, 4.437, 5.793], [2.531, 0.99, 11.414], [3.584, 1.677, 6.401], [8.227, 4.588, 14.508], [7.146, 3.866, 5.987], [7.415, 4.48, 12.018], [2.628, 8.356, 9.955], [8.572, 10.008, 9.925], [1.081, 8.572, 10.356], [5.812, 2.971, 5.756], [0.422, 5.074, 15.667], [0.766, 6.652, 23.629], [7.769, 6.652, 23.622], [4.269, 0.033, 22.151], [6.018, 2.697, 23.252], [7.768, 0.035, 22.153], [6.018, 4.168, 21.859], [9.52, 6.696, 21.666], [9.517, 2.697, 23.258], [7.636, 9.306, 16.161], [2.831, 6.859, 19.46], [5.244, 2.637, 18.274], [0.722, 9.699, 18.097], [6.02, 6.696, 21.666], [9.519, 4.168, 21.868], [4.133, 4.109, 17.46], [2.327, 8.712, 18.786], [4.303, 5.509, 20.022], [7.979, 9.554, 18.227], [7.769, 5.283, 22.149], [7.764, 3.845, 23.679], [0.812, 5.756, 19.903], [0.769, 5.285, 22.154], [2.114, 1.326, 15.73], [4.035, 5.441, 14.792], [0.655, 2.946, 19.843], [9.394, 3.159, 15.763], [2.368, 1.663, 19.649], [2.926, 2.22, 13.949], [2.612, 5.699, 17.871], [2.515, 1.448, 21.669], [2.517, 9.421, 21.868], [9.505, 1.808, 19.468], [9.474, 0.411, 17.966], [7.763, 2.679, 19.566], [0.766, 0.035, 22.154], [6.02, 1.445, 21.669], [6.032, 6.368, 19.286], [2.514, 6.699, 21.671], [0.916, 10.157, 16.103], [4.268, 5.284, 22.15], [2.05, 0.882, 17.852], [4.27, 6.65, 23.624], [2.855, 3.435, 18.937], [9.517, 9.419, 21.863], [4.269, 3.842, 23.677], [4.176, 0.514, 19.92], [6.019, 9.417, 21.862], [6.185, 1.509, 19.589], [7.51, 7.68, 18.785], [7.782, 5.499, 20.038], [0.768, 1.402, 23.629], [5.728, 5.482, 17.489], [9.336, 6.691, 19.53], [2.518, 2.697, 23.254], [7.802, 0.115, 20.02], [7.767, 9.094, 23.679], [0.765, 9.095, 23.68], [5.164, 3.37, 15.774], [3.273, 8.36, 15.663], [1.039, 4.309, 18.317], [2.517, 7.947, 23.256], [4.269, 9.092, 23.678], [0.768, 3.845, 23.682], [9.26, 6.452, 12.692], [7.768, 1.402, 23.628], [2.443, 3.354, 16.424], [4.267, 1.4, 23.623], [2.518, 4.17, 21.865], [9.518, 1.448, 21.672], [6.019, 7.946, 23.252], [9.517, 7.946, 23.252], [5.908, 1.508, 16.302], [9.068, 8.926, 13.407], [4.133, 9.718, 18.033], [9.801, 8.544, 18.97], [0.737, 0.312, 19.996], [4.666, 7.865, 18.979], [6.195, 0.088, 18.037], [0.756, 7.794, 16.653], [0.667, 8.59, 11.922], [8.11, 10.359, 11.826], [1.657, 8.782, 15.118], [0.801, 7.471, 14.104], [7.861, 8.204, 14.828], [6.21, 5.05, 15.314], [6.388, 7.055, 14.662], [4.328, 7.345, 14.191], [9.912, 5.856, 17.778], [9.961, 3.134, 17.681], [4.092, 0.502, 16.313], [0.383, 2.178, 15.074], [2.272, 4.285, 14.488]]}, "structure_after_r2SCAN": {"cell_angstrom": [10.5, 10.5, 29.0], "elements": "Si Si Si Si O Si O O O O O O O O Si O Si O O O O Si Si O Si O Si Si O Si O Si O O Si O O Si Si O Si O O O Si O Si O O O O O O O O Si O O O Si O O O O O O Si O O O Si O O O O Hf Hf Hf O O Hf O Hf O Hf O O Hf O O Hf Hf O O Hf Hf O O Hf Hf O O O O Hf O O Hf O Hf O O Hf O O O O O O O Hf O O O O Hf Hf O O O O O Hf Hf O O O O O O O O Hf Hf In O In O O O O O O In Ti O Ti In O In O O O O In", "tags": "101101010100101010011001100100000010100100011100110111110010110101011110122222222111122111122121111111221112212121212212111211212211122212122222111111111111111111111", "positions_angstrom": [[5.048, 9.65, 12.12], [0.029, 0.477, 6.309], [3.057, 1.022, 12.814], [2.245, 2.077, 10.13], [0.359, 4.674, 5.67], [0.677, 4.099, 11.458], [9.82, 3.483, 7.692], [7.636, 1.915, 12.098], [0.684, 6.24, 7.88], [6.592, 9.406, 12.643], [0.181, 1.954, 5.658], [3.672, 9.9, 7.961], [0.47, 4.979, 10.146], [10.15, 7.222, 5.681], [4.708, 3.775, 9.606], [7.643, 7.976, 5.759], [10.333, 6.082, 9.204], [6.54, 6.491, 7.557], [8.519, 3.264, 5.389], [4.836, 9.973, 10.522], [10.523, 7.474, 9.957], [5.299, 6.483, 8.569], [2.772, 0.63, 7.36], [2.11, 10.53, 13.728], [7.288, 3.11, 11.092], [7.267, 3.893, 7.611], [9.726, 9.904, 8.83], [10.226, 6.828, 15.863], [4.418, 3.445, 8.06], [9.18, 8.419, 6.186], [9.658, 9.838, 5.51], [4.358, 3.107, 6.49], [4.987, 6.878, 5.478], [2.139, 1.494, 8.588], [8.64, 5.076, 12.722], [1.559, 10.446, 6.518], [4.599, 0.512, 12.902], [0.732, 6.16, 6.25], [6.57, 6.749, 5.969], [5.177, 7.966, 9.152], [3.713, 6.039, 6.141], [9.44, 8.628, 7.805], [3.912, 6.239, 7.745], [5.83, 2.926, 10.406], [4.06, 9.105, 9.37], [4.114, 8.406, 12.506], [8.556, 4.02, 8.566], [9.779, 0.637, 7.754], [3.286, 3.332, 10.252], [9.837, 4.04, 12.415], [2.232, 6.563, 5.748], [0.875, 2.624, 10.806], [5.252, 5.318, 9.702], [0.666, 9.886, 9.575], [8.385, 3.15, 9.894], [10.15, 7.873, 12.832], [7.074, 5.351, 5.318], [8.817, 5.601, 8.889], [8.793, 7.322, 15.201], [9.993, 3.36, 6.081], [7.713, 2.236, 15.489], [1.805, 4.812, 12.332], [3.708, 4.437, 5.793], [2.669, 0.953, 11.234], [3.584, 1.677, 6.401], [8.192, 4.835, 14.29], [7.146, 3.866, 5.987], [7.368, 4.592, 11.838], [2.704, 8.391, 9.964], [8.563, 10.012, 9.913], [1.155, 8.561, 10.348], [5.812, 2.971, 5.756], [0.324, 5.312, 15.457], [0.604, 7.057, 23.209], [7.607, 7.056, 23.202], [4.107, 0.438, 21.732], [5.856, 3.102, 22.832], [7.606, 0.439, 21.733], [5.856, 4.573, 21.44], [9.359, 7.101, 21.247], [9.356, 3.102, 22.839], [7.427, 9.63, 15.746], [2.643, 7.195, 19.058], [5.026, 2.986, 17.86], [0.547, 10.024, 17.788], [5.858, 7.1, 21.246], [9.357, 4.573, 21.448], [3.958, 4.505, 17.028], [2.148, 9.064, 18.506], [4.143, 5.888, 19.613], [7.812, 9.924, 17.824], [7.607, 5.687, 21.729], [7.602, 4.25, 23.26], [0.65, 6.131, 19.49], [0.607, 5.689, 21.735], [2.022, 1.585, 15.415], [3.737, 5.68, 14.932], [0.487, 3.315, 19.413], [9.286, 3.327, 15.389], [2.215, 2.076, 19.238], [2.906, 2.399, 13.647], [2.423, 6.063, 17.449], [2.353, 1.853, 21.25], [2.355, 9.826, 21.448], [9.332, 2.167, 19.051], [9.326, 0.752, 17.544], [7.594, 3.048, 19.115], [0.604, 0.44, 21.735], [5.858, 1.85, 21.249], [5.882, 6.764, 18.918], [2.353, 7.104, 21.251], [0.76, 10.458, 15.772], [4.106, 5.688, 21.731], [1.961, 1.156, 17.499], [4.108, 7.054, 23.205], [2.681, 3.851, 18.543], [9.355, 9.824, 21.443], [4.107, 4.247, 23.258], [4.019, 0.882, 19.528], [5.857, 9.822, 21.442], [6.007, 1.895, 19.156], [7.35, 8.042, 18.34], [7.621, 5.886, 19.639], [0.606, 1.807, 23.21], [5.642, 5.787, 17.169], [9.17, 7.062, 19.104], [2.356, 3.101, 22.835], [7.639, 0.496, 19.601], [7.605, 9.498, 23.26], [0.603, 9.499, 23.26], [5.115, 3.67, 15.373], [3.082, 8.71, 15.615], [0.846, 4.691, 17.877], [2.355, 8.352, 22.836], [4.107, 9.496, 23.259], [0.606, 4.25, 23.262], [9.203, 6.592, 12.425], [7.606, 1.807, 23.209], [2.306, 3.564, 16.113], [4.106, 1.805, 23.204], [2.356, 4.574, 21.446], [9.356, 1.853, 21.253], [5.857, 8.35, 22.832], [9.355, 8.351, 22.833], [5.769, 1.783, 15.859], [9.104, 9.102, 13.172], [3.95, 10.063, 17.663], [9.599, 8.942, 18.668], [0.568, 0.708, 19.597], [4.492, 8.213, 18.542], [6.034, 0.448, 17.632], [0.534, 8.156, 16.424], [0.821, 8.57, 11.936], [8.147, 10.503, 11.785], [1.501, 9.056, 14.899], [0.586, 7.494, 14.12], [7.62, 8.496, 14.447], [6.261, 5.296, 15.148], [6.211, 7.242, 14.463], [4.15, 7.531, 14.293], [9.718, 6.216, 17.369], [9.776, 3.436, 17.29], [3.966, 0.791, 15.911], [0.322, 2.432, 14.677], [2.086, 4.529, 14.275]]}, "run_times": ["melt and quench of 2 cells with the learned potential PET-MAD, 64 runs (165 atoms): 2,012 to 5,506 s each on 4 vCPUs (AMD EPYC, Intel Xeon).", "r²SCAN relaxation, 127 runs (165 atoms): 102 to 1,129 s each on 16 vCPUs (AMD EPYC, Intel Xeon).", "HSE06 single point, 4 runs (165 atoms): 474 to 1,427 s each on 16 vCPUs (AMD EPYC, Intel Xeon)."]}